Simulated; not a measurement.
{"formula": "C16H16NOP", "space_group": "P2_1", "property": "relaxed structure and formation energy", "method": {"name": "r²SCAN+rVV10", "program": "dft", "known_error": "On molecular and organic crystals with hydrogen in our tests, none with a Hubbard U, it put 14 formation energies 0.1 eV per atom below their measured enthalpies, and made volumes 5% too small, on average. Its competing phases and elements may have used any of our builds. Put on one zero, their energies agreed within 0.13 meV per atom in nine of ten, but about one magnetic run in fifty ended in another state."}, "notes": ["The hull is built from a list of measured and predicted phases of these elements, in the same method. Most of those were relaxed by a learned potential and then loosely by DFT, which in a few left the potential's cell as it was.", "The formation energy leaves out zero-point energy, which matters with so much hydrogen.", "The cohesive energy is relative to free atoms, and not to free molecules.", "An organic compound can lie far above the hull and still keep, since its bonds change only over high barriers.", "The groups are judged by their atoms' distances, and leave out bonds to metals.", "A label such as C1 counts that element's sites, in the structure's order.", "The formation energy is relative to graphite, H₂ molecules, black P (measured enthalpies usually start from red P or else from white P, which lies higher), O₂ molecules and N₂ molecules.", "Our list of phases has no other structure of this formula, so none was compared.", "In a crystal of molecules, the gap in r²SCAN+rVV10 was typically 35 to 45% narrower than by G₀W₀ in our tests."], "values": {"formation_energy_eV_per_atom": -0.058, "energy_above_hull_meV_per_atom": 208, "cohesive_energy_eV_per_atom": 4.97, "band_gap_eV": 3.3, "gap_is_direct": true, "least_direct_gap_eV": 3.3, "density_g_per_cm3": 1.33, "volume_Å3_per_atom": 9.57, "magnetic_order": "none", "covalent_groups_of_non_metals_per_formula_unit": {"C16H16NOP": 1}, "dimensions_of_bonding": 0, "is_polar": true, "nearest_neighbours_Å": {"C–H": 1.08, "C–N": 1.36, "C–O": 1.36, "C–C": 1.38, "C–P": 1.73}, "neighbours": {"C1, C2, C3, C5, C8, C9, C13 and C16": "1 H at 1.08 to 1.09 Å and 2 C at 1.38 to 1.40 Å (C–C–C 119 to 122°)", "C4": "3 C (1 at 1.39, 1 at 1.40 and 1 at 1.51 Å)", "C6": "1 H at 1.08 Å, 1 N at 1.36 Å and 1 P at 1.73 Å (N–C–P 115°)", "C7": "1 O at 1.36 Å and 2 C at 1.39 and 1.40 Å", "C10": "1 H at 1.09 Å, 1 N at 1.49 Å and 2 C at 1.51 and 1.52 Å", "C11": "3 H at 1.09 Å and 1 C at 1.52 Å", "C12": "3 H (2 at 1.09 and 1 at 1.10 Å) and 1 O at 1.43 Å", "C14": "2 C at 1.40 and 1.42 Å (118° apart) and 1 P at 1.78 Å", "C15": "1 N at 1.38 Å and 2 C at 1.40 and 1.42 Å", "H1, H2, H3, H4, H5, H6, H7, H8, H9, H10, H11, H12, H13, H14, H15 and H16": "1 C at 1.08 to 1.10 Å", "P": "2 C at 1.73 and 1.78 Å (88° apart)", "O": "2 C at 1.36 and 1.43 Å (117° apart)", "N": "3 C (1 at 1.36, 1 at 1.38 and 1 at 1.49 Å)"}, "lowest_mixture_of_other_formulas": [{"formula": "CH4", "space_group": "I-43m", "share_of_atoms": 0.512, "formation_energy_eV_per_atom": -0.258, "structure_is_from": "the Materials Project"}, {"formula": "C", "share_of_atoms": 0.355}, {"formula": "(NH4)4P4O12", "space_group": "Cmce", "share_of_atoms": 0.086, "formation_energy_eV_per_atom": -1.334, "structure_is_from": "the Materials Project"}, {"formula": "PN2H", "space_group": "P2_12_12_1", "share_of_atoms": 0.038, "formation_energy_eV_per_atom": -0.521, "structure_is_from": "the Materials Project"}, {"formula": "P", "share_of_atoms": 0.009}], "energy_above_that_mixture_meV_per_atom": 208}, "structure": {"cell": {"a": 7.668, "b": 7.955, "c": 11.017, "beta": 94.4}, "sites": [["C", "2a", -0.0092, 0, 0.2286], ["C", "2a", 0.044, 0.8271, 0.0145], ["C", "2a", 0.1123, 0.3115, 0.9305], ["C", "2a", 0.141, 0.395, 0.8228], ["C", "2a", 0.1473, 0.0179, 0.1748], ["C", "2a", 0.1663, 0.1417, 0.6314], ["C", "2a", 0.1749, 0.9302, 0.0683], ["C", "2a", 0.2449, 0.5268, 0.2697], ["C", "2a", 0.273, 0.3868, 0.3462], ["C", "2a", 0.3113, 0.3652, 0.7661], ["C", "2a", 0.368, 0.5058, 0.6846], ["C", "2a", 0.3721, 0.8479, 0.9231], ["C", "2a", 0.3791, 0.638, 0.2517], ["C", "2a", 0.4239, 0.9649, 0.6139], ["C", "2a", 0.4559, 0.1067, 0.6899], ["C", "2a", 0.4366, 0.3553, 0.4033], ["H", "2a", 0.0272, 0.5679, 0.688], ["H", "2a", 0.0451, 0.2114, 0.6312], ["H", "2a", 0.0614, 0.7583, 0.9316], ["H", "2a", 0.1165, 0.5492, 0.2242], ["H", "2a", 0.2141, 0.2308, 0.9722], ["H", "2a", 0.1648, 0.304, 0.3621], ["H", "2a", 0.2502, 0.0984, 0.215], ["H", "2a", 0.2762, 0.5226, 0.6047], ["H", "2a", 0.283, 0.8759, 0.8432], ["H", "2a", 0.3777, 0.624, 0.7347], ["H", "2a", 0.3623, 0.7145, 0.9464], ["H", "2a", 0.3555, 0.7468, 0.1943], ["H", "2a", 0.4117, 0.3487, 0.8409], ["H", "2a", 0.4958, 0.4774, 0.6524], ["H", "2a", 0.4569, 0.2467, 0.4623], ["H", "2a", 0.5053, 0.8781, 0.9031], ["P", "2a", 0.2011, 0.9576, 0.5539], ["O", "2a", 0.3349, 0.9507, 0.0241], ["N", "2a", 0.3076, 0.2033, 0.6985]], "relaxed_in": "r²SCAN+rVV10", "before_relaxation": {"source": "a measured one from the Crystallography Open Database", "space_group": "P2_1", "cell": {"a": 7.71, "b": 8.008, "c": 11.352, "beta": 94.84}, "sites": [["C", "2a", 0.0001, 0, 0.2261], ["C", "2a", 0.049, 0.8212, 0.0223], ["C", "2a", 0.1041, 0.3068, 0.9225], ["C", "2a", 0.1308, 0.3933, 0.8199], ["C", "2a", 0.1532, 0.0168, 0.1718], ["C", "2a", 0.1539, 0.1457, 0.6301], ["C", "2a", 0.178, 0.9266, 0.0704], ["C", "2a", 0.2609, 0.5253, 0.2749], ["C", "2a", 0.291, 0.3884, 0.3504], ["C", "2a", 0.2995, 0.3666, 0.7625], ["C", "2a", 0.3504, 0.5068, 0.6822], ["C", "2a", 0.3708, 0.848, 0.9252], ["C", "2a", 0.3916, 0.6365, 0.2557], ["C", "2a", 0.4089, 0.9701, 0.6118], ["C", "2a", 0.4423, 0.1084, 0.687], ["C", "2a", 0.4533, 0.36, 0.4059], ["H", "2a", 0.0158, 0.5621, 0.7043], ["H", "2a", 0.0442, 0.2003, 0.6264], ["H", "2a", 0.065, 0.7595, 0.9526], ["H", "2a", 0.1481, 0.5418, 0.2362], ["H", "2a", 0.1934, 0.2353, 0.9561], ["H", "2a", 0.1982, 0.3143, 0.3633], ["H", "2a", 0.2416, 0.0902, 0.2042], ["H", "2a", 0.2642, 0.5153, 0.614], ["H", "2a", 0.2858, 0.8744, 0.8587], ["H", "2a", 0.3548, 0.6124, 0.726], ["H", "2a", 0.3614, 0.7296, 0.9456], ["H", "2a", 0.37, 0.7299, 0.205], ["H", "2a", 0.3944, 0.3572, 0.8279], ["H", "2a", 0.4652, 0.4832, 0.6549], ["H", "2a", 0.4728, 0.266, 0.4564], ["H", "2a", 0.4884, 0.8713, 0.9028], ["P", "2a", 0.1867, 0.965, 0.5534], ["O", "2a", 0.3369, 0.9483, 0.025], ["N", "2a", 0.2952, 0.2053, 0.6965]]}}, "measured": ["Measured at 100 K: a = 7.710 Å, b = 8.008 Å, c = 11.352 Å and β = 94.84° (Ghalib et al., Organometallics, 2014; COD 4082483). The relaxed volume is 4.1% smaller. In the measured cell, the relaxed fractional coordinates put every atom but H within 0.15 Å of its measured place, and every H within 0.28 Å. A measured place of H is often rough, above all where it was found with X-rays, which hardly see H and put it too near the atom that it is bonded to."], "notes_on_the_results": {"notes": ["DFT reaches this structure both by itself and after a learned potential has taken the relaxation's first steps. No distortion of lower symmetry was looked for, except any that an order of spins or orbitals brings, so the crystal may be unstable against one.", "The strongest bonds, judged by their lengths, form separate C₁₆H₁₆PON groups, and the shortest contact between those is C–H at 2.38 Å. Between atoms other than H it is C–C at 3.34 Å.", "No moments survive from a start with parallel spins.", "The band gap is direct, at Γ. The valence bands are as high at the zone-boundary point k = (0.5, 0, −0.5), to within 0.01 eV. Here k is in the reciprocal axes of the conventional cell."]}, "run_times": {"relaxation_and_ground_state": ["The learned potential PET-MAD, first guess at the structure, which DFT may not use (70 atoms): 44 s on 4 vCPUs (Intel Xeon).", "r²SCAN+rVV10 single point, 2 runs (70 atoms, 18 k-points, spin-polarised): 22 to 24 s each on 16 vCPUs (AMD EPYC).", "r²SCAN+rVV10 relaxation, 4 runs (70 atoms): from 14 s (18 k-points, 2 steps) to 49 s (18 k-points, 13 steps) on 16 vCPUs (AMD EPYC), summing to 2.1 min.", "r²SCAN+rVV10 single point with band energies, 2 runs (70 atoms, 18 k-points): 29 s (bands at 23 k-points) and 32 s (bands at 69 k-points) on 16 vCPUs.", "Together these used 65 vCPU-minutes."]}}